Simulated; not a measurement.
{"material": "amorphous SiO₂/largely crystalline HfO₂ with an oxide layer of 75% Y and 25% Gd", "family": "dipole layers between amorphous silica and largely crystalline hafnia", "design": {"dopant": "Y", "codopant": "Gd", "share": 25}, "added_cations_1e14_per_cm2": {"Gd": 1.81, "Y": 5.44}, "method": "Learned potentials made this structure. NEP89 quenched the two films, and PET-MAD relaxed them, and then, with every mass set to 25 u, melted the middle of the stack at 5000 K, held it at 3200 K for 4.5 ps, cooled it to 1400 K in 9 ps and then to 100 K, and relaxed it. r²SCAN in VASP at 420 eV (PAW, Γ point, dipole correction) then relaxed it for up to 12 steps, towards 0.12 eV/Å. Atoms tagged 0 stayed where the potentials put them, and those tagged 2 moved as one body. A threshold shift is the vacuum step of a blank, which is the same stack with a layer of HfO₂, less this stack's. The learned potential is poor for open 4f shells, so it melted Y in place of Gd, and only the DFT relaxation tells the two apart. There Gd is trivalent, with its 4f electrons held in the core, so their levels are left out of the gap. Our DFT code has no PAW file of Eu, Gd or Yb with 4f in the core, so VASP calculated these cells. The undoped ones are our DFT code's.", "check_against_measurements": "This method missed its check: for six elements, differences between mean shifts were 0.32 V off, where 0.25 was allowed and predicting no change gives 0.44. That supports a large change's direction, and not its size. The other quantities are unchecked. Measured with Gd alone, in other stacks: about −0.35 V from a cap of unknown dose, though +0.11 V without the gate's silicon overlayer (Caraveo-Frescas et al., Applied Physics Letters, 2012). Measured with Y alone, in other stacks: −0.14 V for 0.1 nm of its oxide, and −0.22 V for 0.7 nm (Zheng et al., IEEE Transactions on Electron Devices, 2022).", "limits": "There is no silicon channel, gate metal or fixed charge, and the layer was put at the interface by hand. The potentials have no explicit long-range electrostatics. PET-MAD's energies favour large dipoles more than r²SCAN's do, so it probably exaggerates differences between layers. The slab's free faces can set its gap. The melt's height is fixed by an assumed volume for each oxide, which the added thickness mostly repeats.", "note": "This is one small glass. Its step scatters from glass to glass by 0.6 to 1.2 V, depending on the layer, so only the mean of many is a prediction. A state's shares are of its weight inside VASP's PAW spheres, and another division would give other shares.", "zero_of_the_shifts": "The blank only adds HfO₂ to HfO₂, which should shift nothing, yet its vacuum step lies 0.26 ± 0.05 V from that of the stack with no layer, for an unknown cause. So the zero of these shifts is unsure by about that much, and those from the blank were mostly more negative than the measured ones.", "threshold_shift_of_all_cells_V": {"mean": -0.417, "standard_error": 0.066, "cells": 128, "mean_from_the_stack_with_no_layer": -0.152}, "r2SCAN": {"vacuum_step_hafnia_less_silica_eV": 0.029, "slab_gap_eV": 3.695, "highest_filled_state_shares": {"O": 0.94, "Si": 0.0, "Hf": 0.06, "Y": 0.0, "Gd": 0.0}, "lowest_empty_state_shares": {"O": 0.31, "Si": 0.12, "Hf": 0.02, "Y": 0.31, "Gd": 0.25}, "threshold_shift_V": -0.98, "largest_force_left_eV_per_angstrom": 0.058, "dopants": {"Gd": {"effective_coordination_number": 5.21, "oxygen_bond_angstrom": 2.314, "share_of_its_oxygens_on_Si": 0.82, "share_of_its_oxygens_on_Hf": 0.18}, "Y": {"effective_coordination_number": 4.9, "oxygen_bond_angstrom": 2.249, "share_of_its_oxygens_on_Si": 0.58, "share_of_its_oxygens_on_Hf": 0.54}}, "Si_O_Si_bridges": 37, "oxygens_on_one_Si": 21, "O_O_bonds": 0}, "structure_from_the_learned_potentials": {"cell_angstrom": [10.5, 10.5, 29.0], "elements": "O O O O Si O O Si O O O Si O O Si O O Si O O O O O O O O O O Si O Si O Si O O Si O Si O O O O Si O Si O O Si O O Si Si Si O O Si O O O O O Si Si O Si Si O Si Si Si O O O O O O O O O O Hf Hf Hf Hf Hf O Hf O O Hf Hf O O O O O O O O Hf O O O Hf Hf O Hf O O Hf Hf O Hf O O Hf O O O O O O Hf O O Hf Hf Hf O O Hf Hf Hf O Hf O O O O O O O O O O Y O Gd Y O O Y Y Y O Y O O O O Gd O O O", "tags": "01000010101100001000110010110110011101110110101010101000111111100011011021212121222121112212122222112212122111122221211112211211211122221111122111111111111111111111", "positions_angstrom": [[1.927, 1.31, 7.539], [9.563, 4.859, 15.893], [3.949, 4.829, 5.767], [0.362, 1.265, 5.418], [1.901, 1.433, 5.906], [4.692, 8.739, 5.283], [4.229, 3.776, 12.304], [2.369, 4.428, 5.897], [0.91, 2.594, 9.54], [0.579, 6.617, 7.341], [8.546, 6.244, 9.476], [4.279, 4.818, 11.074], [9.398, 4.539, 7.118], [5.057, 4.369, 7.968], [8.849, 8.543, 5.963], [2.846, 0.21, 5.391], [10.055, 1.883, 13.53], [0.757, 1.27, 8.655], [10.086, 7.746, 5.242], [2.122, 8.178, 5.762], [8.542, 10.423, 12.498], [0.66, 8.191, 14.411], [7.41, 8.107, 5.33], [7.438, 3.297, 8.344], [5.25, 2.338, 9.64], [5.612, 6.641, 6.577], [4.855, 7.901, 9.413], [2.256, 9.778, 16.058], [5.364, 5.053, 6.537], [0.096, 8.49, 17.016], [1.422, 3.973, 10.206], [6.166, 9.104, 7.401], [8.04, 3.655, 6.867], [0.814, 3.976, 11.687], [0.375, 5.059, 9.478], [9.029, 7.678, 9.069], [9.86, 1.13, 7.85], [10.412, 1.473, 15.096], [3.292, 0.97, 10.922], [1.172, 0.012, 9.586], [2.357, 2.89, 5.344], [10.203, 10.374, 15.255], [5.892, 5.791, 14.882], [6.804, 4.389, 6.056], [2.968, 4.881, 15.407], [1.598, 4.3, 7.353], [5.225, 8.693, 11.994], [5.981, 8.136, 6.094], [5.742, 1.13, 11.992], [1.528, 5.65, 5.143], [4.916, 1.077, 10.59], [9.491, 1.085, 6.263], [5.977, 3.651, 9.085], [8.904, 10.156, 5.812], [3.611, 9.394, 7.589], [0.962, 7.053, 5.824], [2.986, 4.338, 10.116], [9.604, 8.595, 10.188], [1.236, 10.375, 12.185], [2.838, 8.775, 10.812], [5.788, 4.685, 10.357], [8.607, 1.588, 12.778], [4.272, 7.943, 10.954], [8.875, 8.168, 7.537], [4.966, 9.235, 8.48], [0.256, 5.11, 7.856], [4.023, 6.387, 11.388], [0.774, 9.185, 15.702], [3.306, 9.262, 5.99], [2.152, 10.258, 10.876], [5.269, 10.393, 9.544], [8.444, 2.309, 6.043], [2.535, 6.642, 23.795], [9.298, 2.124, 16.066], [2.531, 1.393, 23.798], [0.826, 2.853, 17.81], [6.033, 9.082, 23.854], [5.869, 2.9, 19.545], [4.28, 1.432, 21.844], [6.207, 5.687, 16.504], [9.533, 5.271, 22.324], [4.283, 2.686, 23.428], [0.784, 7.934, 23.426], [9.5, 3.857, 17.552], [7.782, 7.935, 23.425], [5.629, 2.313, 15.632], [0.742, 6.617, 19.784], [9.428, 2.68, 19.499], [7.782, 1.435, 21.843], [0.783, 2.684, 23.426], [2.262, 4.291, 18.169], [2.534, 9.083, 23.857], [2.35, 7.823, 19.566], [0.784, 4.156, 22.038], [0.779, 1.434, 21.842], [2.533, 3.834, 23.855], [9.532, 6.639, 23.796], [7.78, 6.685, 21.841], [9.769, 8.016, 19.758], [4.326, 1.504, 19.744], [6.031, 6.642, 23.796], [9.533, 3.83, 23.849], [6.1, 5.889, 19.974], [2.535, 0.021, 22.329], [9.437, 9.506, 18.445], [6.033, 1.393, 23.798], [6.033, 5.271, 22.325], [0.679, 0.143, 18.337], [7.469, 2.904, 17.62], [8.051, 6.727, 19.715], [7.69, 1.581, 19.607], [7.782, 9.408, 22.038], [6.033, 0.022, 22.328], [9.534, 9.079, 23.849], [6.034, 3.833, 23.852], [0.761, 1.673, 19.578], [4.281, 6.683, 21.839], [8.42, 2.826, 11.774], [9.349, 0.21, 20.17], [3.859, 1.756, 13.874], [4.223, 5.122, 18.364], [4.283, 4.156, 22.038], [4.282, 7.933, 23.426], [6.457, 4.573, 13.96], [4.148, 0.67, 17.926], [7.783, 2.686, 23.426], [5.593, 2.742, 13.577], [6.208, 4.483, 18.222], [4.283, 9.406, 22.039], [9.546, 5.547, 20.357], [7.317, 1.384, 16.153], [4.106, 6.683, 19.62], [9.534, 0.021, 22.326], [0.787, 9.407, 22.039], [2.533, 5.271, 22.326], [7.782, 4.158, 22.037], [6.043, 0.368, 20.222], [4.263, 5.592, 14.78], [2.655, 2.756, 19.5], [7.929, 0.374, 17.924], [0.495, 5.298, 18.318], [9.533, 1.389, 23.798], [0.782, 6.682, 21.841], [4.602, 8.049, 18.232], [2.618, 0.259, 20.199], [6.466, 9.737, 13.328], [9.766, 6.502, 12.66], [10.174, 8.815, 12.392], [6.22, 8.145, 16.755], [6.539, 10.047, 15.56], [1.966, 4.49, 14.168], [3.461, 1.417, 15.97], [0.337, 5.984, 14.723], [2.691, 9.504, 18.282], [8.068, 5.236, 18.39], [9.21, 4.943, 11.333], [2.071, 5.822, 16.355], [7.417, 1.631, 13.958], [3.256, 3.595, 16.406], [1.448, 1.882, 15.118], [2.01, 2.56, 13.062], [7.767, 8.126, 18.244], [2.459, 5.394, 20.161], [6.302, 7.36, 14.598]]}, "structure_after_r2SCAN": {"cell_angstrom": [10.5, 10.5, 29.0], "elements": "O O O O Si O O Si O O O Si O O Si O O Si O O O O O O O O O O Si O Si O Si O O Si O Si O O O O Si O Si O O Si O O Si Si Si O O Si O O O O O Si Si O Si Si O Si Si Si O O O O O O O O O O Hf Hf Hf Hf Hf O Hf O O Hf Hf O O O O O O O O Hf O O O Hf Hf O Hf O O Hf Hf O Hf O O Hf O O O O O O Hf O O Hf Hf Hf O O Hf Hf Hf O Hf O O O O O O O O O O Y O Gd Y O O Y Y Y O Y O O O O Gd O O O", "tags": "01000010101100001000110010110110011101110110101010101000111111100011011021212121222121112212122222112212122111122221211112211211211122221111122111111111111111111111", "positions_angstrom": [[1.927, 1.31, 7.539], [9.342, 4.918, 15.693], [3.949, 4.829, 5.767], [0.362, 1.265, 5.418], [1.901, 1.433, 5.906], [4.692, 8.739, 5.283], [4.091, 3.774, 12.232], [2.369, 4.428, 5.897], [0.889, 2.592, 9.547], [0.579, 6.617, 7.341], [8.44, 6.28, 9.457], [4.196, 4.823, 11.024], [9.398, 4.539, 7.118], [5.057, 4.369, 7.968], [8.849, 8.543, 5.963], [2.846, 0.21, 5.391], [9.916, 1.917, 13.432], [0.757, 1.27, 8.655], [10.086, 7.746, 5.242], [2.122, 8.178, 5.762], [8.366, 10.501, 12.443], [0.53, 8.191, 14.394], [7.41, 8.107, 5.33], [7.438, 3.297, 8.344], [5.192, 2.323, 9.556], [5.612, 6.641, 6.577], [4.81, 7.889, 9.382], [2.13, 9.877, 15.926], [5.364, 5.053, 6.537], [0.019, 8.655, 17.02], [1.339, 4.001, 10.2], [6.166, 9.104, 7.401], [8.04, 3.655, 6.867], [0.682, 4.018, 11.653], [0.3, 5.072, 9.461], [8.95, 7.714, 9.08], [9.86, 1.13, 7.85], [10.259, 1.522, 15.012], [3.256, 0.934, 10.835], [1.12, -0.006, 9.566], [2.357, 2.89, 5.344], [10.081, 10.402, 15.097], [5.705, 5.968, 14.696], [6.804, 4.389, 6.056], [2.833, 4.985, 15.241], [1.598, 4.3, 7.353], [5.094, 8.743, 11.92], [5.981, 8.136, 6.094], [5.675, 1.193, 11.939], [1.528, 5.65, 5.143], [4.876, 1.082, 10.54], [9.491, 1.085, 6.263], [5.964, 3.636, 9.08], [8.904, 10.156, 5.812], [3.611, 9.394, 7.589], [0.962, 7.053, 5.824], [2.896, 4.379, 10.066], [9.526, 8.643, 10.185], [1.206, 10.422, 12.163], [2.737, 8.743, 10.755], [5.732, 4.654, 10.357], [8.454, 1.657, 12.693], [4.179, 7.937, 10.904], [8.875, 8.168, 7.537], [4.966, 9.235, 8.48], [0.256, 5.11, 7.856], [3.953, 6.388, 11.341], [0.659, 9.241, 15.636], [3.306, 9.262, 5.99], [2.107, 10.243, 10.846], [5.292, 10.383, 9.534], [8.444, 2.309, 6.043], [2.271, 6.928, 23.589], [9.145, 2.168, 15.974], [2.267, 1.679, 23.592], [0.612, 3.12, 17.653], [5.769, 9.368, 23.647], [5.627, 3.128, 19.326], [4.016, 1.718, 21.637], [5.991, 5.874, 16.32], [9.27, 5.557, 22.117], [4.019, 2.971, 23.221], [0.52, 8.22, 23.219], [9.279, 4.084, 17.433], [7.518, 8.221, 23.219], [5.466, 2.5, 15.512], [0.483, 6.88, 19.58], [9.203, 2.899, 19.318], [7.518, 1.721, 21.636], [0.519, 2.97, 23.22], [2.038, 4.553, 17.982], [2.27, 9.369, 23.651], [2.115, 8.053, 19.441], [0.521, 4.442, 21.831], [0.515, 1.72, 21.635], [2.27, 4.12, 23.649], [9.268, 6.925, 23.589], [7.516, 6.97, 21.634], [9.505, 8.266, 19.608], [4.087, 1.766, 19.57], [5.767, 6.927, 23.589], [9.269, 4.116, 23.642], [5.854, 6.129, 19.783], [2.272, 0.307, 22.122], [9.214, 9.748, 18.314], [5.769, 1.678, 23.592], [5.769, 5.557, 22.118], [0.425, 0.417, 18.158], [7.269, 3.133, 17.445], [7.804, 6.969, 19.526], [7.451, 1.82, 19.441], [7.519, 9.694, 21.831], [5.769, 0.307, 22.122], [9.27, 9.365, 23.642], [5.77, 4.119, 23.646], [0.566, 1.938, 19.394], [4.017, 6.968, 21.632], [8.285, 2.863, 11.645], [9.079, 0.44, 19.989], [3.77, 1.756, 13.761], [3.998, 5.359, 18.189], [4.019, 4.442, 21.832], [4.019, 8.219, 23.219], [6.255, 4.724, 13.795], [3.934, 0.848, 17.81], [7.52, 2.971, 23.22], [5.467, 2.824, 13.496], [5.972, 4.715, 18.048], [4.019, 9.692, 21.832], [9.299, 5.807, 20.151], [7.149, 1.574, 16.053], [3.857, 6.905, 19.454], [9.271, 0.307, 22.12], [0.523, 9.693, 21.833], [2.27, 5.556, 22.119], [7.519, 4.443, 21.83], [5.8, 0.632, 20.039], [4.071, 5.793, 14.602], [2.45, 3.006, 19.296], [7.69, 0.585, 17.788], [0.252, 5.553, 18.114], [9.269, 1.675, 23.592], [0.518, 6.968, 21.635], [4.359, 8.265, 18.092], [2.34, 0.548, 20.016], [6.289, 9.773, 13.293], [9.65, 6.561, 12.559], [10.049, 8.906, 12.415], [5.961, 8.334, 16.621], [6.305, 10.235, 15.463], [1.85, 4.514, 14.026], [3.328, 1.549, 15.862], [0.178, 5.986, 14.55], [2.437, 9.718, 18.168], [7.821, 5.471, 18.206], [9.073, 4.983, 11.28], [1.893, 5.911, 16.179], [7.301, 1.795, 13.89], [3.14, 3.743, 16.277], [1.293, 1.95, 15.047], [1.874, 2.512, 12.956], [7.554, 8.353, 18.041], [2.189, 5.636, 19.944], [6.14, 7.54, 14.412]]}, "run_times": ["melt and quench of 2 cells with the learned potential PET-MAD, 64 runs (164 atoms): 2,762 to 4,802 s each on 4 vCPUs (AMD EPYC, Intel Xeon).", "r²SCAN relaxation in VASP, 128 runs (164 atoms): 996 to 7,577 s each on 16 vCPUs (AMD EPYC, Intel Xeon).", "HSE06 single point in VASP, 4 runs (164 atoms): 1,537 to 2,194 s each on 16 vCPUs (AMD EPYC, Intel Xeon)."]}